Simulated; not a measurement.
{"title": "Selective deposition: binding and first reactions of RuO₄ [ruthenium tetroxide] on α-cristobalite SiO₂(101) with 4.9 NH₂ per nm²", "notation": "A star marks what is bound to the surface.", "series": [{"series": "Selective deposition: RuO₄ [ruthenium tetroxide] on each surface", "what_changes": "the surface"}, {"series": "Selective deposition: each precursor on α-cristobalite SiO₂(101) with 4.9 NH₂ per nm²", "what_changes": "the precursor"}], "method": {"slab": "The slab was cut from the bulk crystal, with two sheets of tetrahedra. Its lowest layers are held at the bulk's places, and their cut bonds are capped with H. Its top was annealed with the learned potential PET-MAD-S 1.6, and r²SCAN+rVV10 then chose among several forms. For this record DFT relaxed all but the 40 held atoms of the slab's 120 (Si₃₂N₈H₂₄O₅₆), in a periodic cell of 12.86 by 12.86 Å at 99° (1.63 nm²) that is 27.5 Å high.", "dft": "Plane-wave PAW DFT, with a cutoff of 540 eV (around which the plane waves fade out), the Γ point alone, Gaussian smearing of 0.01 eV and a dipole correction. Each gas is one molecule in a box, at the same cutoff. Structures were converged on r²SCAN+rVV10's own forces, to 0.03 eV/Å unless a doubt says otherwise, by our optimiser, in which a learned potential only chooses the next point. Each energy is then a single point with a search for lower electronic states, magnetic ones included. The values in HSE06-D3(BJ), optB88-vdW, rev-vdW-DF2 and ωB97M-V are such single points on r²SCAN+rVV10's structures, and not those methods' own minima or saddles. ωB97M-V was run only where r²SCAN+rVV10 gives the slab a gap of over 1.2 eV in all the states concerned.", "search_for_poses": "Poses of the whole molecule were proposed by the learned potential PET-MAD-S 1.6.0 and another learned potential, from 208 starts and by brief heating. DFT relaxed 6 of the lowest. The bound state is the lowest that stayed whole, of those and of the reactions' own starts, and a lower one may exist.", "search_for_reactions": "The sorts of reaction were chosen by rule, from the molecule's groups and the face's sites. Each was searched with the potential PET-MAD (PET-MAD-S 1.6, learned from r²SCAN without spin), with D3(BJ) added, from many docked starts at a few sites of each kind and from the lowest poses, by climbing from half-made bonds and by driving them. A second search with a learned potential proposed further paths. DFT followed the likeliest paths of the likeliest sorts, going by their tops and by how firmly their products are held. A product is its own path's, and a lower one may lie at another site. A saddle has a negative curvature in DFT, and was followed down on both sides. No barrier was searched for between the gas, the bound state and a path's own start. A lower path, or another reaction altogether, may exist.", "warnings": "The optimiser's points go through the program's interface for dynamics, which can warn of a trajectory's energy whenever the search jumps to an unrelated structure. A real change of electronic state at a given structure shows against its single point, and is then listed as a doubt.", "states": "All of these are r²SCAN+rVV10's, unless a key names another method. An atom's number is its place in the cell, and a bonded neighbour is any atom within about 1.3 times the sum of the covalent radii, which at a saddle can be a mere contact. Energies count from the surface before the step, with any arriving gas far away. An imaginary wavenumber is from DFT's curvature along a direction that the optimiser's model gave, so its size is a lower limit. Atoms' moments are Hirshfeld's. A slab's gap and edges are those of the whole thin slab at its k-points, surface states and underside included, so they aren't the material's own. Where a molecule has no bound empty level, its LUMO is a state of its box. The dipole is the whole cell's, and is positive where its positive end is on top. Lists of vibrations hold the other atoms still, and so can give a smaller imaginary one. Positions are those of the molecule and the atoms that hold it, with the vacuum along +z."}, "known_errors": ["This method's transition states missed our check against measurements: r²SCAN+rVV10 put 18 of 19, mostly of small molecules on silicon and metals, lower against the gas than experiments do, and was off by 0.38 eV on average (76% of their mean size, or 3.7 decades in a rate at 250 °C), and rev-vdW-DF2 by 0.30 eV (59%). A second check judged r²SCAN+rVV10's mean errors by pass marks that we fixed beforehand. Its measurements are mostly of small molecules, and its desorptions mostly of weakly bound ones, near 200 K. The 55 free-energy barriers to desorption from metals were 22% off, mostly too high, which passes, but is no better than guessing one value for all (rev-vdW-DF2 was 30% off, mostly too low, and misses). Without Au and Ag r²SCAN+rVV10's error is 32%, which would miss. The 31 on bare oxides and graphite were 18% off, which passes (rev-vdW-DF2 was 29% off, and misses). The 20 prefactors of desorption were 1.5 decades off, mostly too high, which only just passes, but is no better than guessing one value for all. The 16 free-energy barriers to a first reaction on metals were 26% off, mostly too low, which misses (rev-vdW-DF2 was 26% off, mostly too low, and misses). The 14 free-energy barriers to a layer's decomposition on metals were 51% off, mostly too high, which misses, and is no better than guessing one value for all (rev-vdW-DF2 was 50% off, and misses). The worst was four times too high, in a perfect layer that left its fragments no free site, and 3 more layers gave no value. The 10 chances that a precursor reacts at a collision were 4.2 decades off, too high in 8, which misses, and is no better than guessing one value for all (rev-vdW-DF2 was 4.0 decades off, too high in 8, and misses). About half of those references are our estimates from the dose that saturates a face, whereas the calculation is for its best site. The 12 chances that H₂ or CH₄ reacts at a collision with a metal were 1.6 decades off, too high in 12, which passes (rev-vdW-DF2 was 1.0 decades off, too high in 10, and passes). The 43 full layers' densities were 27% off, which misses. On metals the outcome was right for 42 of 43 molecules that react on heating, and 18 of 27 that leave whole, which misses. Another 5 of its slowest cases hadn't ended. No rate was checked for a precursor of Mo, Ru or Hf, on a native oxide, or for any precursor on a layer.", "In r²SCAN+rVV10, 39 bound states moved by 0.02 eV on average (1% of the binding), and by 0.2 eV at most. The tops of 34 fastest reactions moved by 0.11 eV (11% of the barrier): four were lower by 0.1 to 0.5 eV, and three were higher, the worst by 0.8 and 1.2 eV. Once a slower reaction's top fell by 0.5 eV, which made it the fastest. Both searches share their potentials and their rules for sites, so they can miss the same path.", "Outside the rates, energies are electronic ones, extrapolated to no smearing, with no zero-point, thermal or entropy terms and no spin–orbit coupling. They hold for this slab and coverage, and the slab's size wasn't varied for this case.", "The face is one ideal slab, without steps, defects or impurities other than any that its description names, and it carries one such molecule in each cell.", "These are calculated steps on ideal slabs, and no forecast of whether or where a film grows, even where the methods agree. A rule that we built on such steps called 22 of 50 published cases of selective deposition rightly (44%), where always saying “no selectivity” gets 25.", "The aminated cristobalite slab isn't in its lowest form. The values here count from the slab as it was prepared, unless they say otherwise. We didn't test whether a state has taken a lower form."], "doubts": ["Some of these results are doubtful; see the notes after them."], "binding": {"value": {"quantity": "adsorption energy, which is negative where it binds. With its sign turned it's the barrier to desorption, if none lies in the way of adsorption", "eV": {"r²SCAN+rVV10": -0.5, "HSE06-D3(BJ)": -0.46, "optB88-vdW": -0.5, "rev-vdW-DF2": -0.34, "ωB97M-V": -0.39}, "agreement": "The slab's 5 methods with dispersion agree on the sign, and span 0.16 eV, or 32% of r²SCAN+rVV10's value."}, "relaxed_poses_above_the_lowest_in_r²SCAN+rVV10_eV": "0.00, 0.05, 0.05, 0.07, 0.07, 0.07. These are the relaxations' own energies, before any search for a lower magnetic state.", "held_by": "no bond or hydrogen bond, going by distances", "shortest_distances_Å": {"its Ru to the face's N": 2.71}, "states": {"the surface alone": {"bonded_neighbours_Å": {"Si75": "O51 1.62, O72 1.62, O66 1.62, N99 1.71", "N99": "H107 1.01, H103 1.02, Si75 1.71"}, "bader_charges_e": {"Si75": 3.33, "N99": -1.59}, "gap_eV": {"r²SCAN+rVV10": 5.43, "HSE06-D3(BJ)": 6.09}, "band_edges_from_the_vacuum_eV": {"r²SCAN+rVV10": {"highest_filled": -5.94, "lowest_empty": -0.5}, "HSE06-D3(BJ)": {"highest_filled": -6.7, "lowest_empty": -0.61}}, "dipole_e_Å": 1.29}, "the free molecule": {"bonded_neighbours_Å": {"Ru121": "O125 1.68, O122 1.68, O124 1.68, O123 1.68", "O123": "Ru121 1.68"}, "bader_charges_e": {"Ru121": 2.42, "O123": -0.61}, "homo_lumo_gap_eV": {"r²SCAN+rVV10": 3.5, "HSE06-D3(BJ)": 4.49}}, "the bound molecule": {"bonded_neighbours_Å": {"Si75": "O66 1.61, O72 1.62, O51 1.62, N99 1.73", "N99": "H107 1.02, H103 1.02, Si75 1.73", "Ru121": "O123 1.69, O122 1.69, O125 1.69, O124 1.69", "O123": "Ru121 1.69"}, "bader_charges_e": {"Si75": 3.33, "N99": -1.55, "Ru121": 2.43, "O123": -0.62, "sum over the atoms from the gas": -0.12}, "gap_eV": {"r²SCAN+rVV10": 1.3, "HSE06-D3(BJ)": 2.23}, "dipole_e_Å": 0.85}}, "vibrations": {"method": "r²SCAN+rVV10, harmonic, with imaginary wavenumbers written as negative", "moving_atoms": "O4Ru", "zero_point_energy_less_the_reactants_eV": 0.02, "wavenumbers_per_cm": [965, 959, 947, 936, 379, 371, 365, 315, 307, 143, 130, 62, 49, 32, 23]}, "positions_Å": "O51 9.33 5.29 11.30; O66 7.22 3.86 11.93; O72 9.61 2.84 12.29; Si75 8.74 4.20 12.35; N99 8.84 4.79 13.98; H103 8.66 5.79 14.09; H107 9.75 4.60 14.39; Ru121 7.00 3.77 15.69; O122 8.37 4.03 16.65; O123 7.21 2.54 14.56; O124 5.82 3.16 16.74; O125 6.32 5.19 15.08"}, "reactions": [{"sort": "addition of the face's N–H to its oxo ligand", "equation": "N–H* + RuO₄ → N–RuO₃(OH)*", "reacting_bonds": {"where_the_path's_search_began": "at an NH₂ bonded to one Si, with that group's own hydrogen", "bonds_to_form": ["H107–O125", "Ru121–N99"], "bonds_to_break": ["N99–H107"]}, "outcome": "One saddle was found on the path. The product has a lower form, which a learned potential found and DFT relaxed, and the way to it wasn't calculated. The reaction energy is that form's.", "values": [{"quantity": "barrier, from the bound molecule to the highest saddle", "eV": {"r²SCAN+rVV10": 1.43, "HSE06-D3(BJ)": 1.47, "optB88-vdW": 1.37, "rev-vdW-DF2": 1.32}, "agreement": "The slab's 4 methods with dispersion span 0.15 eV, or 10% of r²SCAN+rVV10's value."}, {"quantity": "energy of the highest saddle, from the reactants apart", "eV": {"r²SCAN+rVV10": 0.93, "HSE06-D3(BJ)": 1.01, "optB88-vdW": 0.87, "rev-vdW-DF2": 0.99}, "agreement": "The slab's 4 methods with dispersion agree on the sign, and span 0.14 eV, or 15% of r²SCAN+rVV10's value."}, {"quantity": "reaction energy with all the products on the surface, from the reactants apart", "eV": {"r²SCAN+rVV10": 0.32, "HSE06-D3(BJ)": 0.36, "optB88-vdW": 0.31, "rev-vdW-DF2": 0.43}, "agreement": "The slab's 4 methods with dispersion agree on the sign, and span 0.12 eV, or 38% of r²SCAN+rVV10's value."}], "notes": ["In HSE06-D3(BJ) the atoms' moments differ much from r²SCAN+rVV10's in the saddle."], "states": [{"state": "the path's start", "is": "a minimum", "energy_eV": -0.5, "lengths_Å": {"H107–O125": 2.7, "Ru121–N99": 2.7, "N99–H107": 1.02}, "bonded_neighbours_Å": {"N99": "H107 1.02, H103 1.02, Si75 1.73", "H107": "N99 1.02", "Ru121": "O122 1.69, O125 1.69, O123 1.69, O124 1.69", "O125": "Ru121 1.69"}, "bader_charges_e": {"N99": -1.55, "H107": 0.4, "Ru121": 2.43, "O125": -0.64, "sum over the atoms from the gas": -0.12}, "gap_eV": {"r²SCAN+rVV10": 1.31, "HSE06-D3(BJ)": 2.24}, "dipole_e_Å": 0.84}, {"state": "the saddle", "is": "a saddle", "energy_eV": 0.93, "lengths_Å": {"H107–O125": 1.12, "Ru121–N99": 2.24, "N99–H107": 1.4}, "angles_deg": {"N99–H107–O125": 135, "H107–N99–Ru121": 67}, "imaginary_wavenumber_per_cm": 917, "bonded_neighbours_Å": {"N99": "H103 1.02, Si75 1.73, Ru121 2.24", "H107": "O125 1.12", "Ru121": "O122 1.68, O123 1.69, O124 1.70, O125 1.85, N99 2.24", "O125": "H107 1.12, Ru121 1.85"}, "bader_charges_e": {"N99": -1.57, "H107": 0.59, "Ru121": 2.36, "O125": -0.88, "sum over the atoms from the gas": -0.31}, "gap_eV": {"r²SCAN+rVV10": 0.92, "HSE06-D3(BJ)": 1.96}, "dipole_e_Å": 0.8}, {"state": "the path's end", "is": "a minimum", "energy_eV": 0.61, "lengths_Å": {"H107–O125": 0.98, "Ru121–N99": 2.01, "N99–H107": 2.21}, "bonded_neighbours_Å": {"N99": "H103 1.02, Si75 1.72, Ru121 2.01", "H107": "O125 0.98", "Ru121": "O123 1.69, O122 1.69, O124 1.71, O125 1.93, N99 2.01", "O125": "H107 0.98, Ru121 1.93"}, "bader_charges_e": {"N99": -1.51, "H107": 0.6, "Ru121": 2.37, "O125": -0.99, "sum over the atoms from the gas": -0.42}, "gap_eV": {"r²SCAN+rVV10": 1.21, "HSE06-D3(BJ)": 2.11}, "dipole_e_Å": 0.63}, {"state": "the settled product", "bonded_neighbours_Å": {"N99": "H103 1.01, Si75 1.73, Ru121 1.94", "H107": "O125 1.00", "Ru121": "O124 1.69, O123 1.69, O122 1.71, O125 1.98, N99 1.94", "O125": "H107 1.00, Ru121 1.98"}, "bader_charges_e": {"N99": -1.44, "H107": 0.6, "Ru121": 2.37, "O125": -1.03}, "gap_eV": {"r²SCAN+rVV10": 1.39, "HSE06-D3(BJ)": 2.35}, "dipole_e_Å": 0.57}], "vibrations_at_its_top": {"method": "r²SCAN+rVV10, harmonic, with imaginary wavenumbers written as negative", "moving_atoms": "H2NO4Ru", "zero_point_energy_less_the_reactants_eV": -0.08, "wavenumbers_per_cm": [3386, 1889, 1311, 1090, 987, 959, 933, 857, 759, 709, 578, 442, 381, 354, 348, 314, 257, 155, 95, 86, 49, 29, 16, -912]}, "positions_Å": {"the saddle": "Si75 8.71 4.21 12.32; N99 8.81 4.90 13.90; H103 8.58 5.90 13.96; H107 9.73 4.49 14.87; Ru121 7.83 3.92 15.66; O122 7.25 2.76 14.59; O123 6.88 5.31 15.66; O124 7.75 3.26 17.22; O125 9.66 4.01 15.87", "the settled product": "Si75 8.73 4.19 12.28; N99 8.95 5.03 13.78; H103 9.70 5.71 13.79; H107 9.33 7.02 15.23; Ru121 8.32 4.78 15.59; O122 7.47 3.51 14.82; O123 7.09 5.81 16.11; O124 9.19 3.99 16.80; O125 9.65 6.23 15.75"}}], "rates": {"about": "Rates are by transition-state theory, from each named method's energies on r²SCAN+rVV10's structures, with a value for each temperature. The spread is the range of the methods' logarithms. rev-vdW-DF2 and optB88-vdW are close kin, so their agreement shows little. Gases are ideal, with their translation, rigid rotation, symmetry number and spin. Calculated vibrations are r²SCAN+rVV10's harmonic ones, of the whole molecule and of the surface's light atoms that it engages. A small imaginary one counts as real, and any under 50 cm⁻¹ is raised to that. Every site is taken to cover 0.2 nm², to match the calculated one, to ignore its neighbours and to trap each molecule that strikes it while it's empty. Desorption follows from that by detailed balance. “At once” marks a constant over kT/h, about 10¹³ s⁻¹, where this theory fails and no spread is given. A reaction's rate is how fast an unreacted site is converted for good, if that were its only reaction. A product can fall back until its by-product leaves, or until a further step uses it up, which is assumed to take a second. Only the time that a site spends unreacted is counted, so a rate can exceed that step's. The rate includes the wait for a molecule, so it can't exceed the collisions, and methods that all reach that limit may still differ on the barrier. Tunnelling, other conformers and a weakly bound molecule's free gliding are left out, so the spread isn't the whole error. These are single steps on an ideal face, and not rates of growth.", "celsius": [150, 250, 350, 450], "gas_pressure_Pa": 10, "log10_collisions_with_a_site_per_second": [4.3, 4.3, 4.2, 4.2], "the_whole_molecule": {"vibrations": "calculated", "entropy_of_adsorption_J_per_mol_K_at_250_C_and_1_bar": -147, "desorption": {"log10_prefactor_per_second_at_250_C": 15.7, "arrhenius_activation_energy_eV_at_250_C": {"r²SCAN+rVV10": 0.39, "optB88-vdW": 0.39, "HSE06-D3(BJ)": 0.36}, "log10_rate_constant_per_second": {"r²SCAN+rVV10": [11.0, 12.0, 12.5, 12.9], "rev-vdW-DF2": ["at once", "at once", "at once", "at once"], "optB88-vdW": [11.0, 11.9, 12.5, 12.9], "HSE06-D3(BJ)": [11.4, 12.3, 12.8, "at once"], "ωB97M-V": [12.4, "at once", "at once", "at once"]}}, "log10_share_of_sites_taken_if_it_did_not_react": {"r²SCAN+rVV10": [-6.7, -7.7, -8.3, -8.8], "rev-vdW-DF2": [-8.7, -9.3, -9.7, -9.9], "optB88-vdW": [-6.7, -7.7, -8.3, -8.8], "HSE06-D3(BJ)": [-7.1, -8.0, -8.6, -9.0], "ωB97M-V": [-8.1, -8.8, -9.2, -9.5], "spread": [2.0, 1.6, 1.4, 1.1]}}, "reactions": [{"equation": "N–H* + RuO₄ → N–RuO₃(OH)*", "note": "By r²SCAN+rVV10 at 150 °C its product mostly falls back, so its rate rests on the assumed further step, and would be higher if that is quicker.", "vibrations": "calculated", "over_its_transition_state_from_the_bound_molecule": {"log10_prefactor_per_second_at_250_C": 12.4, "arrhenius_activation_energy_eV_at_250_C": {"r²SCAN+rVV10": 1.32, "rev-vdW-DF2": 1.22, "optB88-vdW": 1.27, "HSE06-D3(BJ)": 1.37}, "log10_rate_constant_per_second": {"r²SCAN+rVV10": [-3.4, -0.4, 1.6, 3.1], "rev-vdW-DF2": [-2.1, 0.6, 2.5, 3.9], "optB88-vdW": [-2.8, 0.1, 2.1, 3.5], "HSE06-D3(BJ)": [-3.9, -0.8, 1.3, 2.8], "spread": [1.8, 1.4, 1.2, 1.1]}}, "log10_reverse_rate_constant_per_second": {"r²SCAN+rVV10": [7.4, 8.6, 9.4, 10.0], "rev-vdW-DF2": [8.1, 9.2, 9.9, 10.4], "optB88-vdW": [8.0, 9.1, 9.8, 10.4], "HSE06-D3(BJ)": [7.0, 8.2, 9.1, 9.7], "spread": [1.1, 1.0, 0.8, 0.7]}, "log10_rate_of_first_reaching_its_product_per_site_per_second": {"r²SCAN+rVV10": [-10.2, -8.1, -6.7, -5.6], "rev-vdW-DF2": [-10.8, -8.6, -7.1, -6.0], "optB88-vdW": [-9.5, -7.6, -6.2, -5.2], "HSE06-D3(BJ)": [-11.1, -8.9, -7.3, -6.2], "spread": [1.6, 1.3, 1.1, 1.0]}, "log10_rate_per_site_per_second": {"r²SCAN+rVV10": [-17.6, -16.7, -16.1, -15.6], "rev-vdW-DF2": [-18.9, -17.8, -17.0, -16.4], "optB88-vdW": [-17.5, -16.7, -16.1, -15.6], "HSE06-D3(BJ)": [-18.1, -17.1, -16.4, -15.9], "spread": [1.4, 1.1, 0.9, 0.8]}}]}, "notes_on_the_results": {"doubts": ["Its top sheet keeps the crystal's tilts. In r²SCAN+rVV10 another pattern of tilts is lower, by 9 meV for each NH₂."]}, "run_times": ["placing of the adsorbate's starts, by geometry alone: 2 s on 4 vCPUs (AMD EPYC).", "relaxations with a learned potential, and not DFT, 2 runs (125 atoms): 2 to 27 s each on one shared H100.", "anneals by molecular dynamics, and relaxations with a learned potential, and not DFT, 2 runs (125 atoms): 44 to 50 s each on one shared H100.", "search for poses with the learned potential PET-MAD-S 1.6.0 and D3 (125 atoms): 1,235 s on 16 vCPUs (AMD EPYC).", "r²SCAN+rVV10 relaxation, with the learned potential PET-MAD choosing the steps, 10 runs (120 to 125 atoms): 45 to 272 s each on 16 vCPUs (AMD EPYC, Intel Xeon).", "r²SCAN+rVV10 single point, with a search for lower electronic states, 8 runs (120 to 125 atoms): 57 to 237 s each on 16 vCPUs (AMD EPYC, Intel Xeon).", "r²SCAN+rVV10 relaxation of a molecule in the DFT code, with the learned potential PET-MAD choosing the steps (5 atoms): 27 s on 8 vCPUs (AMD EPYC).", "r²SCAN+rVV10 single point of a molecule in the DFT code, with a search for lower electronic states (5 atoms): 35 s on 8 vCPUs (AMD EPYC).", "search for the step's paths with the learned potential PET-MAD and D3(BJ) (125 atoms): 7,271 s on 16 vCPUs (AMD EPYC).", "first guesses at the step's saddles with the learned potential PET-MAD and D3(BJ) (125 atoms): 335 s on 16 vCPUs (AMD EPYC).", "searches for saddles and their ends with a learned potential, and not DFT, 3 runs (125 atoms): 21 to 153 s each on one shared H100.", "turning groups about their bonds, with no energies: 3 s on 4 vCPUs (Intel Xeon).", "checks of the proposed structures with the learned potential PET-MAD and D3(BJ) (125 atoms): 272 s on 8 vCPUs (AMD EPYC).", "r²SCAN+rVV10 search for saddles and their ends in the DFT code, with the learned potential PET-MAD choosing the steps (125 atoms): 2,851 s on 32 vCPUs (Intel Xeon).", "rev-vdW-DF2 single point, with a search for lower electronic states, 3 runs (120 to 125 atoms): 56 to 120 s each on 16 vCPUs (AMD EPYC, Intel Xeon).", "optB88-vdW single point, with a search for lower electronic states, 3 runs (120 to 125 atoms): 55 to 174 s each on 16 vCPUs (AMD EPYC, Intel Xeon).", "HSE06-D3(BJ) single point, with a search for lower electronic states, 3 runs (120 to 125 atoms): 148 to 591 s each on 16 vCPUs (AMD EPYC, Intel Xeon).", "ωB97M-V single point, with a search for lower electronic states, 3 runs (120 to 125 atoms): 443 to 5,565 s each on 16 vCPUs (AMD EPYC).", "rev-vdW-DF2 single point of a molecule in the DFT code, with a search for lower electronic states (5 atoms): 14 s on 8 vCPUs (AMD EPYC).", "optB88-vdW single point of a molecule in the DFT code, with a search for lower electronic states (5 atoms): 13 s on 8 vCPUs (AMD EPYC).", "HSE06-D3(BJ) single point of a molecule in the DFT code, with a search for lower electronic states (5 atoms): 16 s on 8 vCPUs (AMD EPYC).", "rev-vdW-DF2 single points on 3 structures in the DFT code, with a search for lower electronic states (125 atoms): 178 s on 16 vCPUs (AMD EPYC).", "optB88-vdW single points on 3 structures in the DFT code, with a search for lower electronic states (125 atoms): 167 s on 16 vCPUs (AMD EPYC).", "HSE06-D3(BJ) single points on 3 structures in the DFT code, with a search for lower electronic states (125 atoms): 1,123 s on 16 vCPUs (AMD EPYC).", "r²SCAN+rVV10 force constants by finite differences in the DFT code, 4 runs (120 to 125 atoms): 264 to 892 s each on 16 vCPUs (AMD EPYC, Intel Xeon).", "r²SCAN+rVV10 force constants by finite differences in the DFT code (5 atoms): 96 s on 8 vCPUs (AMD EPYC).", "ωB97M-V single point of a molecule in the DFT code, with a search for lower electronic states (5 atoms): 36 s on 8 vCPUs (AMD EPYC)."]}